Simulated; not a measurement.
{"formula": "CeZn3", "space_group": "Pnma", "property": "dilute substitutional solute", "of": {"solute": "Cu"}, "method": {"name": "r²SCAN supercell, relaxed in a fixed cell and corrected for its strain", "program": "dft", "known_error": "In pure non-magnetic metals, plain r²SCAN missed 22 measured heats of solution by 0.13 eV on average and up to 0.5, 32 changes of volume by 0.6 Å³ and up to 3.8, with transition metals' the worst, and 18 bindings with a vacancy by 0.07 eV and up to 0.2, and all three heats at saturation were 0.3 to 0.7 eV too high; no compound was checked; no magnet was checked in this functional."}, "notes": ["One atom of Cu took the place of one of Zn or Ce in an antiferromagnetic supercell of 64 atoms that repeats every 11.2 Å, and the atoms were relaxed in the fixed cell. Each of four unlike sites was calculated.", "An element's sites are numbered in the order in which the structure lists them.", "The remaining notes are on the crystal's structure and ground state.", "r²SCAN leaves the 4f electron of trivalent Ce at the Fermi level, which can make an insulator a metal. A partly filled 4f shell has several states in r²SCAN, and a calculation can end in one that is up to 0.1 eV per atom above the lowest.", "r²SCAN can give a metal moments that are too large, or that the real one lacks, and can choose the wrong order."], "caution": "Some of these results are doubtful; see the notes after them.", "structure": {"cell": {"a": 6.559, "b": 4.57, "c": 10.289}, "sites": [["Ce", "4c", 0.2417, 0.25, 0.1516], ["Zn", "4c", 0.0704, 0.25, 0.8627], ["Zn", "4c", 0.2592, 0.25, 0.4531], ["Zn", "4c", 0.4498, 0.25, 0.8773]], "relaxed_in": "r²SCAN", "starting_structure": "a calculated one from the Materials Project"}, "values": {"replaces": "Zn", "site": ["Zn", "4c", 0.2592, 0.25, 0.4531], "heat_of_solution_from_its_element_eV": -0.06, "chemical_potential_of_the_replaced_atom_for_that_heat_from_its_element_eV": -0.3, "heat_of_solution_at_saturation_eV": 0.14, "change_of_volume_Å3_per_solute_atom": -2.8}, "ground_state": {"method": "r²SCAN", "program": "dft", "energy_above_hull_meV_per_atom": 6, "magnetic_order": "antiferromagnetic"}, "notes_on_the_results": {"notes": ["Its heat of solution on Zn2 is −0.06 eV, counted from fcc Cu (space group Fm-3m), so dissolving it gives off heat. That is for the growth of the host that favours the solute most, with a chemical potential, counted from the element at 0 K, of −0.30 eV for Zn, in equilibrium with solid CeZn₂ from the Materials Project and solid CeZn₄ (structure by analogy). The heat would be −0.02 eV on Zn3, 0.02 eV on Zn1 and 1.70 eV on Ce, in the growth that favours each. At saturation the heat on Zn2 is 0.14 eV, with chemical potentials, counted from the elements at 0 K, of −0.20 eV for Cu and −0.30 eV for Zn, in equilibrium with solid CeZn₂ from the Materials Project, solid CeZn₄ (structure by analogy) and solid CeCu₂Zn₃ from the Materials Project. That heat depends on how stable solid CeZn₄ really is, for which only a predicted structure was used. The higher the heat at saturation, the less dissolves.", "With the Cu on Zn2, relaxing moves the nearest atoms: 6 Zn by 0.03 Å inwards on average; 3 Ce by 0.06 Å inwards on average. The Cu ends 0.02 Å off the site, and as nearest neighbours has 6 Zn at 2.64 to 2.82 Å and 3 Ce at 2.97 to 3.04 Å. By the cell's stress and the host's bulk modulus, each atom of Cu would shrink the crystal by 2.8 Å³, or 15% of a mean atom's volume. The Cu has next to no moment.", "On Zn3 the Cu would change the volume by −1.5 Å³, and has 5 Zn at 2.45 to 2.80 Å. On Zn1 it would change the volume by −2.7 Å³, and has 5 Zn at 2.44 to 2.73 Å.", "With the Cu on Ce, a check fails. Of the 43 atoms over 5.0 Å away, it moves 1 by more than the 0.5 Å that is allowed. The largest such move is Zn's 0.53 Å, so the supercell may be too small for it, or the crystal unstable. That bears only on a much dearer site's figure.", "No site between the atoms was calculated. Each cell was relaxed again after the Cu had been pushed 0.3 Å off its place, so that no symmetry could hold it. That gained no more than 0.02 eV. A lower form may still have been missed. Zero-point motion and the entropy of vibrations are left out."]}, "run_times": {"this_property": ["Choice of a supercell: 3 s on 16 vCPUs (AMD EPYC).", "r²SCAN single point, 11 runs (spin-polarised): from 88 s (32 atoms, 250 k-points) to 9.3 min (64 atoms, 16 k-points) on 16 vCPUs, summing to 47 min.", "r²SCAN single point, 5 runs (64 atoms, 5×5×5 k-mesh, spin-polarised): 21 to 52 min each on 32 vCPUs (Intel Xeon), summing to 2.4 h.", "r²SCAN relaxation in a fixed cell, 12 runs (64 atoms, 16 k-points, spin-polarised): from 3.3 min (3 steps) to 28 min (17 steps) on 16 vCPUs, summing to 1.8 h.", "Together these used 118 vCPU-hours.", "Its runs, timed or not, include those on the perfect crystal, but not any shared ones behind its elements' energies and its competing phases."]}}